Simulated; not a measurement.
{"material": "Be(0001) on WO₃(−101) (monoclinic tungsten trioxide structure)", "family": "metal films on ceramics with which they would react", "design": {"metal": "Be(0001)", "substrate": "WO3(-101)"}, "interface": "Be(0001) on WO₃(−101) (monoclinic tungsten trioxide structure)", "metal_structure": "hcp", "model": "A clean film on a clean face, at 0 K. It is strained to a common cell with at least six of its atoms to a layer, and never to a smaller one or a multiple of that, even where the two lattices match, so it usually meets the face at many different sites. The work of adhesion is the work to part them, or twice the metal's surface energy if that is less. The contact angle follows from it by the Young–Dupré equation.", "method": "r²SCAN+rVV10 with PAW at 450 eV, in the DFT code. The learned potential PET-MAD searched for the face's reconstruction and the film's placing, and DFT relaxed the lowest that it found, with the ceramic's lower half held and the film's outer layers rigid. There is no dipole correction. Each material's crystal and surface energy, and an insulator's band edges, were calculated once beforehand, and aren't among this design's timed runs.", "check_against_measurements": {"summary": "This method failed its check. On 45 pairs that would react, changes in the work of adhesion were 1.3 J/m² from those of liquid drops, mostly read at second hand, where 0.45 was allowed and predicting none gives 0.94. Under half of the large changes had the right sign. The drops' works were divided by 0.78, for temperature. A real drop lies on the products of its reaction, while this film lies on the unreacted crystal. The angle was not scored, and the height and any barrier are unchecked.", "properties": {}}, "warnings": ["A barrier below about 1 eV may be no barrier at all, since r²SCAN's Fermi level stops near its own conduction edge, which lies up to 0.8 eV below HSE06's.", "There is no Hubbard U, and no spin unless the metal is a magnet, so electrons that pass to the oxide's cations are poorly described."], "caution": "Some of these results are doubtful; see the notes after them.", "work_of_adhesion_J_per_m2": 1.09, "work_to_part_J_per_m2": 1.09, "work_to_part_before_sides_relax_J_per_m2": 2.93, "work_to_part_by_PET_MAD_J_per_m2": 1.04, "given_back_as_sides_relax_J_per_m2": {"film": 0.14, "ceramic": 1.7}, "contact_angle_degrees": 117, "metal_surface_energy_J_per_m2": 1.99, "ceramic_surface_energy_mean_of_both_faces_J_per_m2": 0.78, "first_layer_above_highest_ceramic_atom_angstrom": 1.01, "first_layer_to_nearest_ceramic_atom": {"Be–W": {"least_angstrom": 3.04, "mean_angstrom": 3.88, "film_atoms": 26, "film_atoms_near_the_least": 8, "near_means_within_angstrom": 0.35}, "Be–O": {"least_angstrom": 1.63, "mean_angstrom": 2.47, "film_atoms": 26, "film_atoms_near_the_least": 12, "near_means_within_angstrom": 0.35}}, "in_the_top_angstrom_of_a_cell_of_the_bare_face": "2 O", "area_angstrom2": 113.3, "film_principal_strains": [0.0532, -0.0649], "angle_as_laid_between_film_shortest_in_plane_bond_and_face_shortest_repeat_degrees": 14.4, "k_mesh": [3, 2, 1], "electron_barrier_with_HSE06_edges_eV": -0.07, "ceramic_HSE06_gap_on_its_mesh_eV": 3.1, "barrier_range_over_the_middle_atoms_eV": 0.75, "barrier_definition": "The bulk's HSE06 conduction edge, lined up on the electrostatic potential at the slab's middle atoms, less the slab's r²SCAN+rVV10 Fermi level. The range is the span of those atoms' line-ups. That span is between single sites of a thin, relaxed slab, and isn't the mean's error. In 173 test designs the innermost atoms alone moved the mean by at most about 0.25 eV.", "bulk_HSE06_and_r2SCAN_edges_seconds_on_16_CPUs": 1172, "crystals": ["WO₃ is indexed in P21/c, with a = 7.277 Å, b = 7.432 Å, c = 10.402 Å, β = 132.9°, as DFT relaxed it. It started from the Crystallography Open Database's entry 2106382, which PET-MAD relaxed first."], "structure_relaxed_by_PET_MAD": {"cell_angstrom": [[-7.619, 0.0, 0.0], [0.0, -14.865, 0.0], [0.0, 0.0, 34.334]], "elements": ["W", "W", "W", "W", "O", "O", "O", "O", "O", "O", "O", "O", "O", "O", "O", "O", "O", "O", "O", "O", "O", "O", "O", "O", "O", "O", "O", "O", "W", "W", "W", "W", "W", "W", "W", "W", "O", "O", "O", "O", "O", "O", "O", "O", "O", "O", "O", "O", "O", "O", "O", "O", "O", "O", "O", "O", "O", "O", "O", "O", "W", "W", "W", "W", "W", "W", "W", "W", "O", "O", "O", "O", "O", "O", "O", "O", "O", "O", "O", "O", "O", "O", "O", "O", "O", "O", "O", "O", "O", "O", "O", "O", "W", "W", "W", "W", "W", "W", "W", "W", "O", "O", "O", "O", "O", "O", "O", "O", "O", "O", "O", "O", "O", "O", "O", "O", "O", "O", "O", "O", "O", "O", "O", "O", "W", "W", "W", "W", "Be", "Be", "Be", "Be", "Be", "Be", "Be", "Be", "Be", "Be", "Be", "Be", "Be", "Be", "Be", "Be", "Be", "Be", "Be", "Be", "Be", "Be", "Be", "Be", "Be", "Be", "Be", "Be", "Be", "Be", "Be", "Be", "Be", "Be", "Be", "Be", "Be", "Be", "Be", "Be", "Be", "Be", "Be", "Be", "Be", "Be", "Be", "Be", "Be", "Be", "Be", "Be", "Be", "Be", "Be", "Be", "Be", "Be", "Be", "Be", "Be", "Be", "Be", "Be", "Be", "Be", "Be", "Be", "Be", "Be", "Be", "Be", "Be", "Be", "Be", "Be", "Be", "Be", "Be", "Be", "Be", "Be", "Be", "Be", "Be", "Be", "Be", "Be", "Be", "Be", "Be", "Be", "Be", "Be", "Be", "Be", "Be", "Be", "Be", "Be", "Be", "Be", "Be", "Be"], "positions_angstrom": [[-3.199, -3.649, 7.18], [-3.199, -11.082, 7.18], [-3.421, -7.345, 7.182], [-3.421, -14.777, 7.182], [-3.081, -1.817, 7.352], [-3.081, -9.25, 7.352], [-3.549, -14.763, 5.5], [-3.549, -7.33, 5.5], [-3.116, -3.789, 5.501], [-3.116, -11.221, 5.501], [-3.531, -5.536, 7.521], [-3.531, -12.969, 7.521], [-4.948, -3.485, 8.006], [-4.948, -10.917, 8.006], [-5.064, -0.242, 8.013], [-5.064, -7.674, 8.013], [-1.636, -7.248, 7.977], [-1.636, -14.681, 7.977], [-1.534, -3.916, 8.002], [-1.534, -11.349, 8.002], [-1.716, -1.934, 9.701], [-1.716, -9.367, 9.701], [-7.039, -3.47, 9.605], [-7.039, -10.902, 9.605], [-7.199, -7.811, 9.626], [-7.199, -0.379, 9.626], [-5.478, -5.643, 9.605], [-5.478, -13.075, 9.605], [-1.616, -0.148, 9.821], [-1.616, -7.58, 9.821], [-5.035, -3.921, 9.832], [-5.035, -11.353, 9.832], [-5.47, -0.205, 9.907], [-5.47, -7.637, 9.907], [-1.115, -3.848, 9.886], [-1.115, -11.28, 9.886], [-4.997, -1.916, 10.19], [-4.997, -9.348, 10.19], [-3.28, -4.053, 10.058], [-3.28, -11.485, 10.058], [-3.351, -14.673, 10.033], [-3.351, -7.24, 10.033], [-1.067, -5.637, 10.076], [-1.067, -13.069, 10.076], [-1.172, -0.272, 11.707], [-1.172, -7.705, 11.707], [-1.157, -3.454, 11.703], [-1.157, -10.886, 11.703], [-5.533, -3.999, 11.713], [-5.533, -11.431, 11.713], [-5.512, -7.156, 11.705], [-5.512, -14.588, 11.705], [-5.001, -1.792, 13.18], [-5.001, -9.225, 13.18], [-3.254, -7.055, 13.228], [-3.254, -14.488, 13.228], [-3.35, -3.924, 13.229], [-3.35, -11.356, 13.229], [-1.046, -5.502, 13.272], [-1.046, -12.934, 13.272], [-5.446, -3.503, 13.497], [-5.446, -10.935, 13.497], [-1.131, -7.273, 13.502], [-1.131, -14.705, 13.502], [-1.663, -3.557, 13.569], [-1.663, -10.989, 13.569], [-4.968, -7.219, 13.574], [-4.968, -14.651, 13.574], [-1.731, -1.781, 13.831], [-1.729, -9.216, 13.835], [-7.06, -0.178, 13.887], [-7.063, -7.612, 13.888], [-7.154, -3.352, 13.887], [-7.157, -10.788, 13.883], [-5.391, -5.498, 13.899], [-5.389, -12.932, 13.9], [-4.799, -3.431, 15.415], [-4.851, -10.872, 15.44], [-4.849, -0.191, 15.455], [-4.874, -7.619, 15.458], [-1.714, -7.123, 15.425], [-1.674, -14.567, 15.45], [-1.623, -3.937, 15.459], [-1.65, -11.382, 15.456], [-1.363, -1.838, 17.168], [-1.4, -9.262, 17.152], [-6.995, -3.699, 16.968], [-7.039, -11.124, 17.005], [-7.122, -7.414, 16.972], [-7.086, 0.016, 17.003], [-5.138, -5.544, 17.204], [-5.14, -12.984, 17.229], [-1.536, 0.03, 17.213], [-1.58, -7.394, 17.187], [-4.923, -3.68, 17.179], [-4.973, -11.109, 17.212], [-5.303, -0.008, 17.22], [-5.348, -7.433, 17.225], [-1.149, -3.726, 17.221], [-1.206, -11.158, 17.217], [-5.181, -1.849, 17.569], [-5.203, -9.264, 17.572], [-3.186, -3.7, 17.629], [-3.222, -11.13, 17.634], [-3.283, -14.847, 17.649], [-3.314, -7.398, 17.642], [-1.288, -5.557, 17.6], [-1.295, -12.993, 17.618], [-0.883, -0.206, 19.277], [-0.974, -7.59, 19.242], [-0.696, -3.472, 19.241], [-0.843, -10.91, 19.256], [-5.534, -3.828, 19.261], [-5.608, -11.224, 19.28], [-5.777, -7.263, 19.259], [-5.678, -14.726, 19.277], [-6.836, -1.84, 20.73], [-6.94, -9.231, 20.679], [-7.792, -7.261, 22.246], [-7.187, 0.097, 22.352], [-6.322, -3.906, 22.312], [-7.006, -11.208, 22.296], [-7.262, -5.514, 20.536], [-7.259, -12.98, 20.48], [-6.906, -3.686, 20.321], [-7.036, -11.11, 20.299], [-7.222, -7.405, 20.305], [-7.107, -14.852, 20.32], [-10.218, -6.376, 23.518], [-8.144, -5.961, 23.321], [-6.008, -5.203, 23.39], [-11.541, -4.708, 23.476], [-10.746, -8.663, 23.43], [-8.697, -8.16, 23.327], [-6.602, -7.59, 23.36], [-12.218, -6.976, 23.418], [-11.346, -10.98, 23.404], [-9.362, -10.318, 23.553], [-7.197, -9.937, 23.404], [-5.144, -9.218, 23.485], [-9.891, -12.688, 23.435], [-7.898, -12.034, 23.426], [-5.734, -11.608, 23.31], [-10.434, -15.017, 23.413], [-8.443, -14.341, 23.328], [-6.286, -13.897, 23.438], [-11.902, -13.305, 23.404], [-11.003, -17.3, 23.419], [-9.009, -16.782, 23.465], [-6.96, -16.067, 23.434], [-12.409, -15.624, 23.49], [-9.548, -19.024, 23.416], [-7.54, -18.382, 23.358], [-5.43, -17.795, 23.32], [-10.936, -7.425, 25.27], [-8.857, -6.878, 25.218], [-6.803, -6.289, 25.184], [-12.348, -5.705, 25.242], [-11.46, -9.714, 25.234], [-9.444, -9.086, 25.302], [-7.382, -8.576, 25.211], [-5.344, -7.972, 25.291], [-12.082, -12.03, 25.261], [-10.042, -11.438, 25.258], [-7.994, -10.834, 25.258], [-5.92, -10.325, 25.213], [-10.623, -13.728, 25.231], [-8.561, -13.147, 25.218], [-6.523, -12.562, 25.212], [-11.178, -16.028, 25.261], [-9.117, -15.426, 25.187], [-7.1, -14.844, 25.323], [-5.052, -14.317, 25.243], [-11.809, -18.291, 25.235], [-9.744, -17.761, 25.26], [-7.686, -17.15, 25.212], [-5.64, -16.568, 25.229], [-10.308, -5.116, 25.291], [-8.238, -4.583, 25.178], [-6.218, -18.835, 25.293], [-10.117, -6.414, 27.049], [-8.065, -5.842, 27.049], [-6.014, -5.27, 27.049], [-11.582, -4.699, 27.049], [-10.703, -8.701, 27.049], [-8.651, -8.129, 27.049], [-6.6, -7.557, 27.049], [-12.168, -6.986, 27.049], [-11.289, -10.988, 27.049], [-9.238, -10.416, 27.049], [-7.186, -9.844, 27.049], [-5.135, -9.272, 27.049], [-9.824, -12.703, 27.049], [-7.772, -12.131, 27.049], [-5.721, -11.559, 27.049], [-10.41, -14.99, 27.049], [-8.358, -14.418, 27.049], [-6.307, -13.846, 27.049], [-11.875, -13.274, 27.049], [-10.996, -17.276, 27.049], [-8.944, -16.705, 27.049], [-6.893, -16.133, 27.049], [-12.461, -15.561, 27.049], [-9.531, -18.992, 27.049], [-7.479, -18.42, 27.049], [-5.428, -17.848, 27.049], [-10.996, -7.367, 28.834], [-8.944, -6.795, 28.834], [-6.893, -6.223, 28.834], [-12.461, -5.652, 28.834], [-11.582, -9.654, 28.834], [-9.531, -9.082, 28.834], [-7.479, -8.51, 28.834], [-5.428, -7.938, 28.834], [-12.168, -11.94, 28.834], [-10.117, -11.369, 28.834], [-8.065, -10.797, 28.834], [-6.014, -10.225, 28.834], [-10.703, -13.656, 28.834], [-8.651, -13.084, 28.834], [-6.6, -12.512, 28.834], [-11.289, -15.942, 28.834], [-9.238, -15.371, 28.834], [-7.186, -14.799, 28.834], [-5.135, -14.227, 28.834], [-11.875, -18.229, 28.834], [-9.824, -17.658, 28.834], [-7.772, -17.086, 28.834], [-5.721, -16.514, 28.834], [-10.41, -5.08, 28.834], [-8.358, -4.508, 28.834], [-6.307, -18.801, 28.834]]}, "structure_relaxed_by_DFT": {"cell_angstrom": [[-7.619, 0.0, 0.0], [0.0, -14.865, 0.0], [0.0, 0.0, 34.334]], "elements": ["W", "W", "W", "W", "O", "O", "O", "O", "O", "O", "O", "O", "O", "O", "O", "O", "O", "O", "O", "O", "O", "O", "O", "O", "O", "O", "O", "O", "W", "W", "W", "W", "W", "W", "W", "W", "O", "O", "O", "O", "O", "O", "O", "O", "O", "O", "O", "O", "O", "O", "O", "O", "O", "O", "O", "O", "O", "O", "O", "O", "W", "W", "W", "W", "W", "W", "W", "W", "O", "O", "O", "O", "O", "O", "O", "O", "O", "O", "O", "O", "O", "O", "O", "O", "O", "O", "O", "O", "O", "O", "O", "O", "W", "W", "W", "W", "W", "W", "W", "W", "O", "O", "O", "O", "O", "O", "O", "O", "O", "O", "O", "O", "O", "O", "O", "O", "O", "O", "O", "O", "O", "O", "O", "O", "W", "W", "W", "W", "Be", "Be", "Be", "Be", "Be", "Be", "Be", "Be", "Be", "Be", "Be", "Be", "Be", "Be", "Be", "Be", "Be", "Be", "Be", "Be", "Be", "Be", "Be", "Be", "Be", "Be", "Be", "Be", "Be", "Be", "Be", "Be", "Be", "Be", "Be", "Be", "Be", "Be", "Be", "Be", "Be", "Be", "Be", "Be", "Be", "Be", "Be", "Be", "Be", "Be", "Be", "Be", "Be", "Be", "Be", "Be", "Be", "Be", "Be", "Be", "Be", "Be", "Be", "Be", "Be", "Be", "Be", "Be", "Be", "Be", "Be", "Be", "Be", "Be", "Be", "Be", "Be", "Be", "Be", "Be", "Be", "Be", "Be", "Be", "Be", "Be", "Be", "Be", "Be", "Be", "Be", "Be", "Be", "Be", "Be", "Be", "Be", "Be", "Be", "Be", "Be", "Be", "Be", "Be"], "positions_angstrom": [[-3.199, -3.649, 7.18], [-3.199, -11.082, 7.18], [-3.421, -7.345, 7.182], [-3.421, -14.777, 7.182], [-3.081, -1.817, 7.352], [-3.081, -9.25, 7.352], [-3.549, -14.763, 5.5], [-3.549, -7.33, 5.5], [-3.116, -3.789, 5.501], [-3.116, -11.221, 5.501], [-3.531, -5.536, 7.521], [-3.531, -12.969, 7.521], [-4.948, -3.485, 8.006], [-4.948, -10.917, 8.006], [-5.064, -0.242, 8.013], [-5.064, -7.674, 8.013], [-1.636, -7.248, 7.977], [-1.636, -14.681, 7.977], [-1.534, -3.916, 8.002], [-1.534, -11.349, 8.002], [-1.716, -1.934, 9.701], [-1.716, -9.367, 9.701], [-7.039, -3.47, 9.605], [-7.039, -10.902, 9.605], [-7.199, -7.811, 9.626], [-7.199, -0.379, 9.626], [-5.478, -5.643, 9.605], [-5.478, -13.075, 9.605], [-1.616, -0.148, 9.821], [-1.616, -7.58, 9.821], [-5.035, -3.921, 9.832], [-5.035, -11.353, 9.832], [-5.47, -0.205, 9.907], [-5.47, -7.637, 9.907], [-1.115, -3.848, 9.886], [-1.115, -11.28, 9.886], [-4.997, -1.916, 10.19], [-4.997, -9.348, 10.19], [-3.28, -4.053, 10.058], [-3.28, -11.485, 10.058], [-3.351, -14.673, 10.033], [-3.351, -7.24, 10.033], [-1.067, -5.637, 10.076], [-1.067, -13.069, 10.076], [-1.172, -0.272, 11.707], [-1.172, -7.705, 11.707], [-1.157, -3.454, 11.703], [-1.157, -10.886, 11.703], [-5.533, -3.999, 11.713], [-5.533, -11.431, 11.713], [-5.512, -7.156, 11.705], [-5.512, -14.588, 11.705], [-5.001, -1.792, 13.18], [-5.001, -9.225, 13.18], [-3.254, -7.055, 13.228], [-3.254, -14.488, 13.228], [-3.35, -3.924, 13.229], [-3.35, -11.356, 13.229], [-1.046, -5.502, 13.272], [-1.046, -12.934, 13.272], [-5.446, -3.503, 13.497], [-5.446, -10.935, 13.497], [-1.131, -7.273, 13.502], [-1.131, -14.705, 13.502], [-1.663, -3.557, 13.569], [-1.663, -10.989, 13.569], [-4.968, -7.219, 13.574], [-4.968, -14.651, 13.574], [-1.734, -1.771, 13.786], [-1.731, -9.204, 13.791], [-7.056, -0.193, 13.868], [-7.06, -7.625, 13.871], [-7.159, -3.343, 13.871], [-7.163, -10.782, 13.865], [-5.408, -5.486, 13.866], [-5.407, -12.924, 13.868], [-4.807, -3.411, 15.388], [-4.858, -10.857, 15.401], [-4.839, -0.191, 15.417], [-4.865, -7.608, 15.415], [-1.718, -7.114, 15.391], [-1.679, -14.556, 15.41], [-1.645, -3.928, 15.421], [-1.676, -11.372, 15.418], [-1.435, -1.832, 17.064], [-1.475, -9.254, 17.049], [-7.009, -3.651, 16.952], [-7.055, -11.075, 16.973], [-7.131, -7.443, 16.946], [-7.096, -0.009, 16.969], [-5.151, -5.531, 17.075], [-5.155, -12.976, 17.092], [-1.564, 0.036, 17.203], [-1.607, -7.388, 17.18], [-4.916, -3.673, 17.173], [-4.966, -11.102, 17.2], [-5.321, 0.013, 17.195], [-5.366, -7.414, 17.207], [-1.155, -3.7, 17.206], [-1.21, -11.133, 17.196], [-5.138, -1.831, 17.486], [-5.154, -9.248, 17.473], [-3.192, -3.721, 17.663], [-3.228, -11.153, 17.664], [-3.301, -14.805, 17.669], [-3.331, -7.352, 17.667], [-1.29, -5.546, 17.492], [-1.296, -12.979, 17.507], [-0.868, -0.188, 19.198], [-0.946, -7.582, 19.178], [-0.734, -3.458, 19.2], [-0.854, -10.885, 19.215], [-5.593, -3.812, 19.198], [-5.662, -11.224, 19.198], [-5.786, -7.23, 19.207], [-5.698, -14.692, 19.237], [-6.867, -1.816, 20.693], [-6.94, -9.222, 20.64], [-7.855, -7.258, 22.209], [-7.203, 0.106, 22.332], [-6.315, -3.884, 22.27], [-7.029, -11.188, 22.283], [-7.29, -5.502, 20.518], [-7.306, -12.964, 20.475], [-6.951, -3.67, 20.293], [-7.061, -11.094, 20.268], [-7.214, -7.387, 20.277], [-7.117, -14.83, 20.285], [-10.256, -6.358, 23.486], [-8.178, -5.95, 23.233], [-6.014, -5.19, 23.3], [-11.542, -4.689, 23.443], [-10.794, -8.645, 23.345], [-8.753, -8.139, 23.257], [-6.622, -7.563, 23.25], [-12.253, -6.949, 23.331], [-11.388, -10.955, 23.316], [-9.415, -10.296, 23.524], [-7.234, -9.943, 23.352], [-5.183, -9.198, 23.451], [-9.93, -12.679, 23.375], [-7.948, -12.01, 23.364], [-5.749, -11.631, 23.217], [-10.444, -15.021, 23.317], [-8.481, -14.322, 23.237], [-6.302, -13.904, 23.383], [-11.932, -13.308, 23.33], [-11.016, -17.289, 23.342], [-9.023, -16.776, 23.401], [-6.981, -16.048, 23.365], [-12.41, -15.622, 23.438], [-9.559, -19.007, 23.319], [-7.56, -18.375, 23.262], [-5.429, -17.784, 23.254], [-10.896, -7.431, 25.225], [-8.826, -6.882, 25.147], [-6.764, -6.308, 25.098], [-12.302, -5.713, 25.185], [-11.41, -9.737, 25.163], [-9.404, -9.093, 25.261], [-7.322, -8.593, 25.114], [-5.29, -7.983, 25.251], [-12.031, -12.059, 25.209], [-9.992, -11.461, 25.209], [-7.959, -10.845, 25.204], [-5.874, -10.362, 25.144], [-10.6, -13.753, 25.17], [-8.534, -13.179, 25.135], [-6.492, -12.584, 25.143], [-11.14, -16.041, 25.195], [-9.076, -15.438, 25.112], [-7.062, -14.859, 25.285], [-5.022, -14.336, 25.189], [-11.773, -18.294, 25.192], [-9.722, -17.774, 25.188], [-7.659, -17.175, 25.126], [-5.604, -16.582, 25.163], [-10.267, -5.119, 25.237], [-8.194, -4.609, 25.083], [-6.172, -18.858, 25.246], [-10.115, -6.421, 26.999], [-8.063, -5.85, 26.999], [-6.012, -5.278, 26.999], [-11.58, -4.706, 26.999], [-10.701, -8.708, 26.999], [-8.65, -8.136, 26.999], [-6.598, -7.565, 26.999], [-12.166, -6.993, 26.999], [-11.287, -10.995, 26.999], [-9.236, -10.423, 26.999], [-7.184, -9.852, 26.999], [-5.133, -9.28, 26.999], [-9.822, -12.71, 26.999], [-7.77, -12.138, 26.999], [-5.719, -11.567, 26.999], [-10.408, -14.997, 26.999], [-8.356, -14.425, 26.999], [-6.305, -13.854, 26.999], [-11.873, -13.282, 26.999], [-10.994, -17.284, 26.999], [-8.943, -16.712, 26.999], [-6.891, -16.14, 26.999], [-12.459, -15.569, 26.999], [-9.529, -18.999, 26.999], [-7.477, -18.427, 26.999], [-5.426, -17.856, 26.999], [-10.994, -7.374, 28.784], [-8.943, -6.802, 28.784], [-6.891, -6.231, 28.784], [-12.459, -5.659, 28.784], [-11.58, -9.661, 28.784], [-9.529, -9.089, 28.784], [-7.477, -8.518, 28.784], [-5.426, -7.946, 28.784], [-12.166, -11.948, 28.784], [-10.115, -11.376, 28.784], [-8.063, -10.804, 28.784], [-6.012, -10.233, 28.784], [-10.701, -13.663, 28.784], [-8.65, -13.091, 28.784], [-6.598, -12.52, 28.784], [-11.287, -15.95, 28.784], [-9.236, -15.378, 28.784], [-7.184, -14.806, 28.784], [-5.133, -14.235, 28.784], [-11.873, -18.237, 28.784], [-9.822, -17.665, 28.784], [-7.77, -17.093, 28.784], [-5.719, -16.522, 28.784], [-10.408, -5.087, 28.784], [-8.356, -4.516, 28.784], [-6.305, -18.808, 28.784]]}, "notes_on_the_results": {"known_limit": "The size of a negative barrier is unsure. Such a value says only that this method finds no barrier, with r²SCAN+rVV10's Fermi level above even HSE06's bulk conduction edge. Electrons can then enter the ceramic and bend its bands over 1 to 3 nm, so the value depends on the depth at which it's read, which here is the middle of a thin slab. On TiO₂ and titanates, and less so on NaTaO₃ and WO₃, a negative value may come more from the line-up than from bending, as it depends on which atoms place the edge. Which atoms place the edge correctly wasn't established.", "warnings": ["The ceramic's top, from which the height is taken, is at its highest O, and 0.76 Å above the bare face's. Of the atoms in its outer 1 Å, 6 of 6 O have risen by 0.64 to 1.14 Å.", "By PET-MAD's energies of known phases, these two would react, by 1.24 eV an atom. This is their contact before any new phase has grown."]}, "run_times": ["search of a film's placings with PET-MAD (232 atoms): 287 s on 16 vCPUs (Intel Xeon).", "r²SCAN+rVV10 relaxation of a slab, 6 runs (104 to 232 atoms): 113 to 2,167 s each on 16 vCPUs (AMD EPYC, Intel Xeon).", "r²SCAN+rVV10 levels of a slab (232 atoms): 139 s on 16 vCPUs (Intel Xeon)."]}